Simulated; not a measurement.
{"formula": "CaMg2WO6", "space_group": "R3", "property": "large polarons", "method": {"name": "r²SCAN, by Fröhlich's model and Feynman's solution of it, from the band masses, the Born charges and the vibrations at Γ", "program": "dft", "known_error": "In our tests on six simple semiconductors and halides, the electrons' coupling lay within 20% of the value that follows from measurements in five (listed by Devreese, arXiv:cond-mat/0004497) and was half of it in CuCl (whose measured phonon we took from memory), and holes, edges of d or f bands and compounds of Pb, Bi or Po weren't tested."}, "notes": ["Spin–orbit coupling is left out. Where an edge is made of the levels of W, other than s levels, it can change that carrier's mass severalfold, and the other values change with the mass.", "Masses are in electron masses, at the polar phonons' energy from each band edge, and α is the Fröhlich coupling. The model leaves out short-range forces, which can trap a carrier whatever its α.", "Here k is in the reciprocal vectors of the cell that is given.", "The remaining notes are on the crystal's structure and ground state.", "In a wide-gap oxide of Ti, V, Nb, Ta, Mo or W, the gap in r²SCAN is typically 0 to 15% below the measured edge of absorption, by our tests.", "With spin–orbit coupling a gap in r²SCAN is usually too narrow, so it needn't be nearer the real one than the gap without."], "values": {"electron_frohlich_coupling": null, "electron_polaron_binding_meV": null, "electron_polaron_mass_m_e": null, "hole_frohlich_coupling": 6.56, "hole_polaron_binding_meV": null, "hole_polaron_mass_m_e": null, "mean_longitudinal_polar_phonon_meV": 79}, "structure": {"cell": {"a": 5.282, "c": 14.267}, "sites": [["Ca", "3a", 0, 0, 0], ["Mg", "3a", 0, 0, 0.217], ["Mg", "3a", 0, 0, 0.7192], ["W", "3a", 0, 0, 0.5173], ["O", "9b", 0.0258, 0.3445, 0.121], ["O", "9b", 0.0767, 0.7054, 0.2761]], "relaxed_in": "r²SCAN", "starting_structure": "a calculated one from the Alexandria database"}, "ground_state": {"method": "r²SCAN", "program": "dft", "energy_above_hull_meV_per_atom": 83, "magnetic_order": "none"}, "notes_on_the_results": {"notes": ["ε∞ is 3.83 and ε₀ is 14.4, and 1/ε∞ − 1/ε₀, as a mean over directions, is 0.192. The longitudinal polar modes that screen most lie between 47 and 96 meV.", "Electrons, at a point near k = (0.42, −0.05, 0.43): the conductivity mass is 6.2, and α uses ⟨√m⟩² = 5.8. Summed over the polar modes, α is 6.12, and with a mean phonon of 79 meV the length √(ħ/2mω) is 2.9 Å. The polaron is bound by 545 meV, and its mass is 60. With the band's anisotropy, the coupling adds to the polaron's mass, to first order, as α = 7.10 would in a round band. By direction and band, the masses run from about 2.8 to 18 or more, so one mass stands for them only roughly. The polaron's binding and mass are unsure, since so strongly coupled a carrier may well trap itself and hop, which a large polaron's model doesn't describe. Many carriers would lie further from the edge than the band was followed, so the conductivity mass and the polaron's mass are rough. None of these numbers for the electrons counts as a value, since in r²SCAN another valley at Γ, or a flat stretch of the band, lies within 0.05 eV of their edge, and the model leaves that out.", "Holes, at a point near k = (0.42, −0.37, 0.17): the conductivity mass is 7.7, and α uses ⟨√m⟩² = 6.5. Summed over the polar modes, α is 6.56, and with a mean phonon of 79 meV the length √(ħ/2mω) is 2.7 Å. The polaron is bound by 589 meV, and its mass is 110. With the band's anisotropy, the coupling adds to the polaron's mass, to first order, as α = 8.16 would in a round band. By direction and band, the masses run from about 2.4 to 21 or more, so one mass stands for them only roughly. The polaron's binding and mass count as no value, since so strongly coupled a carrier may well trap itself and hop, which a large polaron's model doesn't describe. Many carriers would lie further from the edge than the band was followed, so the conductivity mass and the polaron's mass are rough. Another valley at a point near k = (0, 0, 0.53), 0.12 eV further from the gap, is left out.", "Each band within 0.12 eV of an edge is calculated out to 0.4 Å⁻¹ from it, and interpolated smoothly between the calculated directions. The conductivity mass is from the carriers' mean squared speed in those bands, by Boltzmann's weights. Their kT is set to two fifths of the phonons' energy, so that a parabolic band's current would be carried at that energy.", "For the coupling and the range of masses, a band is taken as a parabola in each direction, which understates α and the polaron's mass where it flattens further out. Where it doesn't reach the phonons' energy, the parabola is fitted where it comes nearest to that, and is rough. In the coupling, a split-off band counts by its Boltzmann factor at 300 K, or is left out if it's over 0.04 eV away and flat in some direction. A polaron's mass is the conductivity mass times the factor that Feynman's whole solution gives for the ellipsoid that best fits its band."]}, "run_times": {"this_property": ["r²SCAN DFPT Γ-point phonons, permittivity and Born charges with their ground state (10 atoms, 98 k-points, further k-points of its own for the field's response): 11 s on 16 vCPUs (AMD EPYC).", "r²SCAN single point with band energies, 2 runs (10 atoms, 98 k-points, bands at 393 k-points): 8 to 26 s each on 16 vCPUs.", "r²SCAN single point with band energies, 8 runs (10 atoms, 98 k-points): from 9 s (bands at 3 k-points) to 18 s (bands at 7 k-points) on 4 vCPUs (Intel Xeon), summing to 1.8 min.", "Together these used 19 vCPU-minutes."]}}